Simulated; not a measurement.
{"formula": "AgGa2VO6", "space_group": "C2/c", "property": "spin–orbit splittings at the band edges", "method": {"name": "r²SCAN with spin–orbit coupling", "program": "dft", "known_error": "In our tests on 11 semiconductors with no atom heavier than tellurium, r²SCAN's split-off energies were typically 5% under the measured ones (in Carrier and Wei, arXiv:cond-mat/0403409), while its gaps are usually too narrow, and its spin splittings have had only one test against measurement (Sakano et al., arXiv:1205.3005)."}, "notes": ["The bands, and so the gap, were made self-consistent with spin–orbit coupling, with no atom moved.", "The crystal has an inversion, which with time reversal keeps every level twofold, so no band's spins are split.", "Coordinates of k are in the reciprocal axes of the conventional cell.", "The remaining notes are on the crystal's structure and ground state.", "r²SCAN puts Cu's and Ag's filled d levels too high, so such a compound's gap is typically 0.8 to 1.5 eV too narrow, and can close."], "values": {"r²SCAN_gap_without_the_coupling_eV": 2.48, "r²SCAN_gap_with_the_coupling_eV": 2.45, "valence_top_at": "zone-boundary point k = (0, 1, 0)", "conduction_bottom_at": "zone-boundary point k = (0, 1, 0)", "valence_spin_splitting_meV": 0, "valence_spin_splitting_coefficient_α_eV_Å": 0, "conduction_spin_splitting_meV": 0, "conduction_spin_splitting_coefficient_α_eV_Å": 0}, "structure": {"cell": {"a": 9.098, "b": 11.604, "c": 5.707, "beta": 115.38}, "sites": [["Ag", "4e", 0, 0.0909, 0.25], ["Ga", "8f", 0.1312, 0.4245, 0.1664], ["V", "4e", 0, 0.8058, 0.25], ["O", "8f", 0.0954, 0.2755, 0.018], ["O", "8f", 0.1213, 0.4427, 0.4814], ["O", "8f", 0.1342, 0.1032, 0.6952]], "relaxed_in": "r²SCAN", "starting_structure": "a calculated one from the Alexandria database"}, "ground_state": {"method": "r²SCAN", "program": "dft", "energy_above_hull_meV_per_atom": 74, "magnetic_order": "none"}, "notes_on_the_results": {"notes": ["Without the coupling, neither edge is a threefold level that lies clear of the other bands, so no split-off energy is given."]}, "run_times": {"this_property": ["r²SCAN+SOC single point with band energies (20 atoms, 36 k-points, with a search for the band edges over many further k-points): 15 s on 16 vCPUs (AMD EPYC)."]}}